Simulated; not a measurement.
{"formula": "MgHgSeS", "space_group": "R3m", "property": "electronic permittivity and Born charges", "method": {"name": "HSE06 perturbation theory, with the ions held, on the structure from r²SCAN+rVV10", "program": "dft", "known_error": "In our tests of HSE06 on 19 crystals without moments, the electronic permittivity was typically 2% from the measured one, and at worst 35% too low."}, "notes": ["The indices and the reflectance, at normal incidence, hold well below the gap and above the vibrations, and the polarisability is by Clausius and Mossotti's relation. A single permittivity is a mean over directions, and the single index and the reflectance follow from the mean electronic permittivity. The principal indices are listed lowest first, and the birefringence is their spread.", "Tensors have x along a and y in the plane of a and b, and a Born tensor is that of the atom at its site's listed position, with a row for each direction of the field.", "The structure's stability wasn't tested in HSE06.", "The values leave out spin–orbit coupling.", "The remaining notes are on the crystal's structure and ground state.", "Without spin–orbit coupling, a narrow gap in r²SCAN+rVV10 of a compound of Sb, Te, Hg or Tl can be too wide as well as too narrow."], "caution": "Some of these results are doubtful; see the notes after them.", "values": {"electronic_permittivity": 6.03, "refractive_index": 2.46, "principal_refractive_indices": [2.367, 2.498, 2.498], "birefringence": 0.131, "reflectance_below_the_gap": 0.177, "electronic_polarisability_Å3_per_formula_unit": 15.3, "electronic_permittivity_tensor": [[6.24, 0, 0], [0, 6.24, 0], [0, 0, 5.6]], "born_charges_e": [{"site": "Mg", "mean": 2.01, "tensor": [[1.87, 0, 0], [0, 1.87, 0], [0, 0, 2.31]]}, {"site": "Hg", "mean": 2.54, "tensor": [[2.71, 0, 0], [0, 2.71, 0], [0, 0, 2.19]]}, {"site": "Se", "mean": -2.42, "tensor": [[-2.57, 0, 0], [0, -2.57, 0], [0, 0, -2.13]]}, {"site": "S", "mean": -2.13, "tensor": [[-2.01, 0, 0], [0, -2.01, 0], [0, 0, -2.37]]}]}, "structure": {"cell": {"a": 4.172, "c": 20.421}, "sites": [["Mg", "3a", 0, 0, 0], ["Hg", "3a", 0, 0, 0.4888], ["Se", "3a", 0, 0, 0.8739], ["S", "3a", 0, 0, 0.3639]], "relaxed_in": "r²SCAN+rVV10", "starting_structure": "a calculated one from the Alexandria database"}, "ground_state": {"method": "r²SCAN+rVV10", "program": "dft", "energy_above_hull_meV_per_atom": 99, "magnetic_order": "none"}, "notes_on_the_results": {"notes": ["Where the gap without exact exchange is narrow or closed, as it is here, HSE06's electronic permittivity can be far off."]}, "run_times": {"this_property": ["HSE06 single point (4 atoms, 108 k-points): 18 s on 16 vCPUs (AMD EPYC).", "HSE06 DFPT permittivity and Born charges with their ground state (4 atoms, 108 k-points, 864-point k-mesh for the field's response in a reduced basis, 2,048-point k-mesh for the sum of the electric susceptibility, 3×3×3 k-mesh for the exact exchange in that response): 7.0 min on 32 vCPUs (AMD EPYC).", "Together these used 3.8 vCPU-hours."]}}